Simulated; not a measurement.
{"formula": "Mg3Ir3Ga2B", "space_group": "P-62m", "property": "relaxed structure and formation energy", "method": {"name": "r²SCAN", "program": "our DFT code", "known_error": "On alloys and other crystals with few anions or none in our tests, it missed measured formation enthalpies by 0.05 eV per atom and volumes by 1.5% on average. Its competing phases and elements may have used any of our builds. Put on one zero, their energies agreed within 0.13 meV per atom in nine of ten, but about one magnetic run in fifty ended in another state."}, "notes": ["A learned potential took the relaxation's first steps, and DFT finished it. No distortion of lower symmetry was looked for, except any that an order of spins or orbitals brings, so the crystal may be unstable against one.", "The values with spin–orbit coupling rest on a further run, with no atom moved. All the others leave it out. In our tests on six compounds, our DFT code and VASP differed by 0.01 eV per atom on average in the coupling's effect on the formation energy.", "The hull is built from a list of measured and predicted phases of these elements, in the same method. Most of those were relaxed by a learned potential and then loosely by DFT, which in a few left the potential's cell as it was.", "In our tests the cohesive energies of 22 transition metals missed by 0.4 eV per atom on average, and a compound carries its elements' errors in proportion.", "The states at the Fermi level are averaged over about 0.1 eV.", "Our list of phases has no other structure of this formula, so none was compared."], "structure": {"cell": {"a": 6.824, "c": 3.12}, "sites": [["Mg", "3f", 0.3767, 0, 0], ["Ir", "3g", 0.7578, 0, 0.5], ["Ga", "2d", "1/3", "2/3", 0.5], ["B", "1a", 0, 0, 0]], "relaxed_in": "r²SCAN", "before_relaxation": {"source": "a calculated one from the Alexandria database", "space_group": "P-62m", "cell": {"a": 6.85, "c": 3.19}, "sites": [["Mg", "3f", 0.3764, 0, 0], ["Ir", "3g", 0.7588, 0, 0.5], ["Ga", "2d", "1/3", "2/3", 0.5], ["B", "1a", 0, 0, 0]]}}, "values": {"formation_energy_eV_per_atom": -0.463, "energy_above_hull_meV_per_atom": 97, "cohesive_energy_eV_per_atom": 4.73, "band_gap_eV": 0.0, "states_at_fermi_level_per_eV_per_atom": 0.35, "unenhanced_sommerfeld_coefficient_mJ_per_K2_per_mol_of_atoms": 0.82, "density_g_per_cm3": 10.55, "volume_Å3_per_atom": 13.98, "magnetic_order": "none", "formation_energy_with_spin_orbit_eV_per_atom": -0.45, "band_gap_with_spin_orbit_eV": 0.0, "states_at_fermi_level_with_spin_orbit_per_eV_per_atom": 0.32, "dimensions_of_bonding": 3, "is_polar": false, "nearest_neighbours_Å": {"Ir–B": 2.27, "Mg–B": 2.57, "Ir–Ga": 2.64}, "neighbours": {"Mg": "1 B at 2.57 Å, 4 Ga at 2.65 Å, 6 Ir (4 at 2.74 and 2 at 3.03 Å) and 2 Mg at 3.12 Å", "Ir": "2 B at 2.27 Å (87° apart), 2 Ga at 2.64 Å, 6 Mg (4 at 2.74 and 2 at 3.03 Å) and 2 Ir at 2.86 Å", "Ga": "3 Ir at 2.64 Å, 6 Mg at 2.65 Å and 2 Ga at 3.12 Å", "B": "6 Ir at 2.27 Å and 3 Mg at 2.57 Å"}, "lowest_mixture_of_other_formulas": [{"formula": "Mg2Ir2B", "space_group": "Immm", "share_of_atoms": 0.556, "formation_energy_eV_per_atom": -0.568, "structure_is_by_analogy": true}, {"formula": "MgIrGa2", "space_group": "P2_1/c", "share_of_atoms": 0.444, "formation_energy_eV_per_atom": -0.549, "structure_is_by_analogy": true}], "energy_above_that_mixture_meV_per_atom": 97}, "notes_on_the_results": {"notes": ["The formation energy is relative to hcp Mg, fcc Ir, α-Ga and α-rhombohedral B.", "No lower state came from starting with parallel or opposed spins."]}, "run_times": {"relaxation_and_ground_state": ["The learned potential PET-MAD, first guess at the structure, which DFT may not use (9 atoms): 11 s on 4 vCPUs (Intel Xeon).", "Our DFT code, r²SCAN single point, 11 runs: from 8 s (9 atoms, 275 k-points, light settings) to 60 s (9 atoms, 275 k-points, spin-polarised, light settings) on 4 vCPUs (Intel Xeon), summing to 3.5 min.", "Our DFT code, r²SCAN single point, 3 runs (18 atoms, spin-polarised, light settings): from 12 s (198 k-points) to 18 s (216 k-points) on 16 vCPUs, summing to 45 s.", "Our DFT code, r²SCAN relaxation (9 atoms, 432 k-points, 6 steps): 38 s on 4 vCPUs (Intel Xeon).", "Our DFT code, r²SCAN relaxation (9 atoms, 1,024 k-points, 4 steps): 10 s on 16 vCPUs (AMD EPYC).", "Our DFT code, r²SCAN single point with band energies (9 atoms, 468 k-points, bands at 172 k-points): 5 s on 16 vCPUs (AMD EPYC).", "Our DFT code, r²SCAN single point with density of states (9 atoms, 225 k-points, 1,800-point k-mesh for the density of states): 22 s on 4 vCPUs (Intel Xeon).", "Our DFT code, r²SCAN+SOC single point with density of states (9 atoms, 225 k-points, 1,800-point k-mesh for the density of states): 11 s on 16 vCPUs (AMD EPYC).", "Together these used 38 vCPU-minutes."]}}